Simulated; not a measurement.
{"formula": "Rh2Ge3Se3", "space_group": "R-3", "property": "surface energy and band edges", "of": {"face": "(0 1 -1 2)", "terminations": ["2 Ge, with 2 Se at 0.13 Å beneath it as cut", "Se, with Ge at 0.15 Å beneath it as cut"]}, "method": {"name": "r²SCAN on a slab, with HSE06 for the band edges that are marked so", "program": "dft", "known_error": "In our tests on ten faces, ionisation energies were on average 0.4 eV off in HSE06 and 0.8 in r²SCAN, and up to 1.1 and 1.7 too low (MgO), and seven faces' affinities 0.3 and 0.4 eV off on average, and up to 0.9 and 1.2; the surface energy is untested."}, "notes": ["The band edges given are the crystal's own.", "Broken Ge–Se bonds may be left dangling, and a face that rebonds can have a far lower energy and other band edges.", "The surface stress is rough: in our test on one face of a metal, it went from 0.8 to 1.9 N/m with the mesh and the thickness.", "The slab's two sides differ, so its energy and stress are their means, and any pair of numbers is in the order of the terminations.", "The slab is bare and stoichiometric. A learned potential (PET-OMat) chose its cut and starting positions, from which r²SCAN relaxed it, with its middle held. A reconstruction may have been missed."], "caution": "Some of these results are doubtful; see the notes after them.", "structure": {"cell": {"a": 12.125, "c": 14.93}, "sites": [["Rh", "6c", 0, 0, 0.2469], ["Rh", "18f", 0.0011, 0.4973, 0.2491], ["Ge", "18f", 0.0106, 0.174, 0.8391], ["Ge", "18f", 0.0587, 0.6036, 0.106], ["Se", "18f", 0.0242, 0.1866, 0.3338], ["Se", "18f", 0.0509, 0.597, 0.5966]], "relaxed_in": "r²SCAN", "starting_structure": "a calculated one from the Materials Project", "slab": {"atoms": 96, "thickness_A": 18.3, "surface_cell": {"a": 8.59, "b": 12.13, "gamma": 90.0}}}, "values": {"mean_surface_energy_J_per_m2": 1.11, "ionisation_energy_eV": [4.73, 4.8], "electron_affinity_eV": [4.08, 4.16], "ionisation_energy_hse06_eV": [4.78, 4.91], "electron_affinity_hse06_eV": [3.81, 3.93], "work_function_eV": [4.69, 4.77], "mean_tensile_surface_stress_averaged_over_directions_N_per_m": -0.1, "outer_atoms_move_out_from_slab_middle_A": [{"Ge": -0.13}, {"Se": -0.12}]}, "ground_state": {"method": "r²SCAN", "program": "dft", "energy_above_hull_meV_per_atom": 0, "magnetic_order": "none"}, "notes_on_the_results": {"notes": ["The slab has next to no gap, because its faces have states of their own or charge passes between them. Moments or a larger reconstruction could open a gap and lower the energy.", "The band edges in HSE06 rest on its gap for the crystal, of 0.97 eV. In our tests on eight semiconductors of Ru or Ir, HSE06's gaps were 0.3 eV wider than measured on average, and r²SCAN's were the nearer in six.", "HSE06 was run on a mesh that is coarse for a slab with no gap, so its band edges are less sure.", "The cut breaks 3.8 Ge–Se (2.52 to 2.69 Å), 3.8 Rh–Ge (2.39 to 2.42 Å) and 3.8 Rh–Se (2.50 to 2.55 Å) bonds per nm², for the two new faces together.", "Another cut of this face gives 1.11 J/m², as the mean of its two sides.", "Another cut of this face gives 1.09 J/m².", "The remaining notes are on the crystal's structure and ground state.", "At its size, the gap in r²SCAN is typically 20 to 40% too narrow, by our tests, and can be under half the real one."]}, "run_times": {"this_property": ["The learned potential PET-OMat, first guess at the structure, which DFT may not use (32 atoms): 7 s on 4 vCPUs (AMD EPYC).", "The learned potential PET-OMat, screening and relaxations of candidate slabs, 3 runs (at most 128 atoms): from 2.3 min (1 face) to 10 min (14 faces) on 16 vCPUs, summing to 16 min.", "r²SCAN single point, 37 runs: from 35 s (64 atoms, 4 k-points, cell with vacuum) to 17 min (96 atoms, 35 k-points, cell with vacuum) on 16 vCPUs (Intel Xeon), summing to 3.4 h.", "r²SCAN single point, 2 runs (32 atoms): 42 s (4×4×4 k-mesh) and 7.7 min (392 k-points) on 4 vCPUs (Intel Xeon).", "r²SCAN relaxation in a fixed cell, 18 runs (cell with vacuum): from 1.8 min (64 atoms, 6 k-points, 9 steps) to 14 min (96 atoms, 15 k-points, 6 steps) on 16 vCPUs, summing to 97 min.", "HSE06 single point with band energies (32 atoms, 32 k-points, bands at 1 k-point): 96 s on 32 vCPUs (Intel Xeon).", "HSE06 single point (32 atoms, 32 k-points): 3.3 min on 32 vCPUs (AMD EPYC).", "r²SCAN single point with band energies, 5 runs: from 14 s (32 atoms, 32 k-points, bands at 1 k-point) to 12 min (96 atoms, 12 k-points, bands at 17 k-points, cell with vacuum) on 16 vCPUs (Intel Xeon), summing to 35 min.", "HSE06 single point, 7 runs (64 atoms, cell with vacuum): from 6.0 min (4 k-points) to 24 min (9 k-points) on 16 vCPUs (Intel Xeon), summing to 98 min.", "Together these used 124 vCPU-hours.", "These runs were for 9 cuts of its faces together."]}}